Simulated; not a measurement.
{"formula": "HfSi2O6", "space_group": "C2/c", "property": "dielectric response", "method": {"name": "r²SCAN perturbation theory, at 0 K", "program": "dft", "known_error": "In our tests against measurements, in r²SCAN, electronic permittivities under 5, in transition metals' compounds, were typically 10% off (4 crystals), and static ones under 20 were 4% off (85, mostly measured at room temperature)."}, "notes": ["The indices and the reflectance, at normal incidence, hold well below the gap and above the vibrations, and the polarisability is by Clausius and Mossotti's relation. A single permittivity is a mean over directions, and the single index and the reflectance follow from the mean electronic permittivity. The principal indices are listed lowest first, and the birefringence is their spread.", "Tensors have x along a and y in the plane of a and b, and a Born tensor is that of the atom at its site's listed position, with a row for each direction of the field. An element's sites are numbered in the structure's order.", "The listed frequencies are harmonic, at Γ and transverse, with each degenerate set given once. Stability away from Γ wasn't calculated.", "The values leave out spin–orbit coupling.", "The remaining notes are on the crystal's structure and ground state.", "The gap in r²SCAN is typically 20 to 30% too narrow, by our tests."], "values": {"static_permittivity": 7.06, "electronic_permittivity": 2.93, "ionic_permittivity": 4.14, "refractive_index": 1.71, "principal_refractive_indices": [1.682, 1.721, 1.728], "birefringence": 0.047, "reflectance_below_the_gap": 0.069, "electronic_polarisability_Å3_per_formula_unit": 10.6, "static_permittivity_tensor": [[7.71, 0, 0.25], [0, 7.01, 0], [0.25, 0, 6.46]], "electronic_permittivity_tensor": [[2.97, 0, 0.05], [0, 2.96, 0], [0.05, 0, 2.84]], "born_charges_e": [{"site": "Hf", "mean": 4.68, "tensor": [[4.99, 0, 0.12], [0, 4.78, 0], [-0.04, 0, 4.26]]}, {"site": "Si", "mean": 3.6, "tensor": [[3.53, 0.88, 0.04], [0.39, 3.64, 0.05], [0.15, 0.11, 3.62]]}, {"site": "O1", "mean": -2.1, "tensor": [[-2.35, -0.57, -0.45], [-0.51, -1.63, 0.46], [-0.35, 0.46, -2.33]]}, {"site": "O2", "mean": -2.04, "tensor": [[-2.19, -1.3, 0.02], [-1.26, -2.81, -0.01], [-0.02, -0.12, -1.11]]}, {"site": "O3", "mean": -1.8, "tensor": [[-1.49, -0.26, 0.33], [-0.25, -1.59, 0.77], [0.24, 0.73, -2.31]]}], "infrared_active_frequencies_cm-1": [109, 160, 184, 208, 245, 270, 299, 353, 368, 377, 385, 451, 456, 506, 578, 599, 648, 803, 819, 819, 1009, 1010, 1063, 1109], "permittivity_that_each_adds": [0.04, 0.34, 0.27, 0.24, 0.04, 0.65, 0.01, 0.07, 0.38, 0.01, 0.1, 0.74, 0.02, 0.03, 0.01, 0.17, 0.13, 0.0, 0.39, 0.0, 0.05, 0.22, 0.18, 0.05], "other_optical_frequencies_cm-1": [95, 119, 120, 138, 167, 167, 208, 266, 291, 335, 339, 348, 368, 392, 449, 497, 535, 579, 583, 692, 806, 841, 899, 963, 1048, 1067, 1114], "highest_polar_longitudinal_frequency_cm-1": 1195}, "structure": {"cell": {"a": 9.849, "b": 9.137, "c": 5.371, "beta": 109.33}, "sites": [["Hf", "4e", 0, 0.115, 0.25], ["Si", "8f", 0.2007, 0.4198, 0.2427], ["O", "8f", 0.1218, 0.0649, 0.6413], ["O", "8f", 0.1443, 0.2534, 0.212], ["O", "8f", 0.1441, 0.4996, 0.9589]], "relaxed_in": "r²SCAN", "starting_structure": "a calculated one from the Alexandria database"}, "ground_state": {"method": "r²SCAN", "program": "dft", "energy_above_hull_meV_per_atom": 50, "magnetic_order": "none"}, "notes_on_the_results": {"notes": ["Of the 4.14 that the ions add to the mean permittivity, 0.74 comes from the vibration at 451 cm⁻¹ (kinetic energy 78% O and 18% Si), 0.65 from that at 270 cm⁻¹ (84% O) and 0.39 from that at 819 cm⁻¹ (62% O and 37% Si). The lowest vibration that adds 0.1 or more is at 160 cm⁻¹ (54% O, 27% Hf and 18% Si), and adds 0.34. The polar vibrations' mean frequency, weighted by what each adds and taken over inverse squares, is 299 cm⁻¹. That leaves out those under 160 cm⁻¹, which together add only 0.04.", "The lowest optical vibration's kinetic energy is 47% Hf, 29% O and 24% Si, and the highest one's 88% O and 12% Si.", "The structure's symmetry forbids piezoelectricity."]}, "run_times": {"this_property": ["r²SCAN DFPT Γ-point phonons, permittivity and Born charges with their ground state (18 atoms, 45 k-points, further k-points of its own for the field's response): 44 s on 16 vCPUs (AMD EPYC)."]}}